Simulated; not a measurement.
{"formula": "Au3TaTe4", "space_group": "P-43m", "property": "electric field gradients and quadrupole couplings", "method": {"name": "r²SCAN+rVV10", "program": "dft", "known_error": "These runs use's own PAW data, which differ from the ground state's."}, "notes": ["The gradients are for atoms at rest. Vzz is the tensor's principal value of largest size. A coupling is the size of eQVzz/h, for the isotope's tabulated quadrupole moment Q (Stone, IAEA, INDC(NDS)-0833, 2021).", "Spin–orbit coupling is left out, which can move the gradients at and beside Au, Ta and Te. In our tests it moved some heavy elements' by next to nothing, and Bi's in Bi₂Se₃ by over half.", "The remaining notes are on the crystal's structure and ground state.", "The gap in r²SCAN+rVV10 is typically 20 to 30% too narrow, by our tests."], "structure": {"cell": {"a": 6.212}, "sites": [["Au", "3c", 0, 0.5, 0.5], ["Ta", "1b", 0.5, 0.5, 0.5], ["Te", "4e", 0.2468, 0.2468, 0.2468]], "relaxed_in": "r²SCAN+rVV10", "starting_structure": "a calculated one from the Alexandria database"}, "values": {"sites": {"Au": {"Vzz_1e21_V_per_m2": -12.8, "asymmetry": 0.0, "Vzz_axis": "along ⟨100⟩", "isotope": "197Au", "quadrupole_coupling_size_MHz": 169, "highest_NQR_line_MHz": 84.4}, "Ta": {"Vzz_1e21_V_per_m2": 0.0}, "Te": {"Vzz_1e21_V_per_m2": -15.9, "asymmetry": 0.0}}}, "ground_state": {"method": "r²SCAN+rVV10", "program": "dft", "energy_above_hull_meV_per_atom": 8, "magnetic_order": "none"}, "notes_on_the_results": {"notes": ["Among the atoms of Au, Vzz lies along 3 different directions.", "By Löwdin's projections in the DFT code, Au's d orbitals hold 9.71 electrons, and dxy + dx²−y² − (dxz + dyz)/2 − dz² is +0.03, with z along the axis of Vzz. These counts move charge from anions to cations, so they compare only between sites with like neighbours, and to about 0.03 electron. A positive imbalance makes Vzz more positive, but uneven p orbitals, which aren't counted, often outweigh it.", "The gradient at Au is less sure than the known error says. Those of linear gold(I) were 11 to 38% too small, and those of square-planar gold(III) up to 1.9 mm/s off, most of all where the measured one is near zero."]}, "run_times": {"this_property": ["r²SCAN+rVV10 single point with electric field gradients (8 atoms, 256 k-points): 18 s on 4 vCPUs (Intel Xeon).", "r²SCAN+rVV10 single point (8 atoms, 256 k-points): 21 s on 4 vCPUs (AMD EPYC).", "Together these used 2.6 vCPU-minutes."]}}